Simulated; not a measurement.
{"formula": "Au2Al2Sn", "space_group": "I4/mmm", "property": "plasma frequency and Fermi velocity", "method": {"name": "r²SCAN", "program": "The DFT code and BoltzTraP2 26.3.1", "known_error": "In our tests on 28 metals, its plasma frequencies missed the measured ones by 13% in the median and were mostly too high, most of all in the magnets Fe and FeSn, at 1.7 and 2.6 times the measured."}, "notes": ["BoltzTraP2 interpolated the bands from 187 irreducible k-points. The sums over the Fermi surface are at 300 K, without spin–orbit coupling. The plasma frequency is Drude's, unscreened. All electrons are taken to have one mean free path λ, which isn't calculated. Correlations that make electrons heavier are left out."], "structure": {"cell": {"a": 4.03, "c": 11.979}, "sites": [["Au", "4e", 0, 0, 0.3824], ["Al", "4d", 0, 0.5, 0.25], ["Sn", "2a", 0, 0, 0]], "relaxed_in": "r²SCAN", "starting_structure": "a calculated one from the Alexandria database"}, "values": {"plasma_frequency_eV": 7.82, "rms_fermi_velocity_1e5_m_per_s": 11.0, "resistivity_times_mean_free_path_1e-16_ohm_m2": 9.29, "lowest_plasma_frequency_eV": 6.56, "highest_plasma_frequency_eV": 8.38, "resistivity_times_mean_free_path_along_best_axis_1e-16_ohm_m2": 8.29, "resistivity_times_mean_free_path_along_worst_axis_1e-16_ohm_m2": 12.2}, "ground_state": {"method": "r²SCAN", "program": "dft", "energy_above_hull_meV_per_atom": 124, "magnetic_order": "none"}, "notes_on_the_results": {"notes": ["The plasma frequency is 8.38 eV in the ab plane and 6.56 along c, with a root mean square of 7.82. On their own k-mesh, these sums have 0.38 states per eV and atom at the Fermi level.", "The resistivity times λ is 8.29 × 10⁻¹⁶ Ω m² in the ab plane and 12.2 along c, with a harmonic mean of 9.29."]}, "run_times": {"this_property": ["r²SCAN single point with band energies, 3 runs (5 atoms, 512 k-points): from 14 s (bands at 87 k-points) to 23 s (bands at 320 k-points) on 4 vCPUs (Intel Xeon), summing to 55 s.", "BoltzTraP2, band interpolation and Boltzmann transport, 2 runs (5 atoms, 5 bands): 8 s (87 irreducible k-points) and 8 s (187 irreducible k-points) on 4 vCPUs (AMD EPYC).", "Together these used 4.7 vCPU-minutes."]}}